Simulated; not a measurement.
{"formula": "BaSr2GaO", "space_group": "P4/mmm", "property": "relaxed structure and formation energy", "method": {"name": "r²SCAN+rVV10", "program": "dft"}, "notes": ["A learned potential took the relaxation's first steps, and DFT finished it. No distortion of lower symmetry was looked for, except any that an order of spins or orbitals brings, so the crystal may be unstable against one.", "The hull is built from a list of measured and predicted phases of these elements, in the same method. Most of those were relaxed by a learned potential and then loosely by DFT, which in a few left the potential's cell as it was.", "The states at the Fermi level are averaged over about 0.1 eV.", "Our list of phases has no other structure of this formula, so none was compared.", "r²SCAN+rVV10 can give a metal moments that are too large, or that the real one lacks, and can choose the wrong order."], "caution": "Some of these results are doubtful; see the notes after them.", "structure": {"cell": {"a": 5.091, "c": 5.444}, "sites": [["Ba", "1a", 0, 0, 0], ["Sr", "2e", 0, 0.5, 0.5], ["Ga", "1c", 0.5, 0.5, 0], ["O", "1b", 0, 0, 0.5]], "relaxed_in": "r²SCAN+rVV10", "before_relaxation": {"source": "a calculated one from the Alexandria database", "space_group": "P4/mmm", "cell": {"a": 5.149, "c": 5.537}, "sites": [["Ba", "1a", 0, 0, 0], ["Sr", "2e", 0, 0.5, 0.5], ["Ga", "1c", 0.5, 0.5, 0], ["O", "1b", 0, 0, 0.5]]}}, "values": {"formation_energy_eV_per_atom": -1.367, "energy_above_hull_meV_per_atom": 61, "cohesive_energy_eV_per_atom": 3.77, "band_gap_eV": 0.0, "states_at_fermi_level_per_eV_per_atom": 0.41, "unenhanced_sommerfeld_coefficient_mJ_per_K2_per_mol_of_atoms": 0.97, "density_g_per_cm3": 4.69, "volume_Å3_per_atom": 28.22, "magnetic_order": "antiferromagnetic", "kind_of_order_is_decided_in_this_method": true, "net_moment_μB_per_formula_unit": 0.0, "dimensions_of_bonding": 3, "is_polar": false, "nearest_neighbours_Å": {"Sr–O": 2.55, "Ba–O": 2.72, "Ba–Ga": 3.6}, "neighbours": {"Ba": "2 O at 2.72 Å (180° apart) and 4 Ga at 3.60 Å", "Sr": "2 O at 2.55 Å (180° apart), 4 Sr at 3.60 Å, 4 Ba at 3.73 Å and 4 Ga at 3.73 Å", "Ga": "4 Ba at 3.60 Å and 8 Sr at 3.73 Å [cuboctahedron]", "O": "4 Sr at 2.55 Å and 2 Ba at 2.72 Å [OSr₄Ba₂ octahedron]"}, "lowest_mixture_of_other_formulas": [{"formula": "SrO", "space_group": "Fm-3m", "share_of_atoms": 0.4, "formation_energy_eV_per_atom": -3.043, "structure_is_from": "the Materials Project"}, {"formula": "Sr8Ga7", "space_group": "P2_13", "share_of_atoms": 0.336, "formation_energy_eV_per_atom": -0.483, "structure_is_from": "the Materials Project"}, {"formula": "Ba13Sr2", "space_group": "P-1", "share_of_atoms": 0.156, "formation_energy_eV_per_atom": -0.021, "structure_is_from": "Alexandria"}, {"formula": "Ba3Ga2", "space_group": "C2/c", "share_of_atoms": 0.108, "formation_energy_eV_per_atom": -0.416, "structure_is_by_analogy": true}], "energy_above_that_mixture_meV_per_atom": 61}, "notes_on_the_results": {"notes": ["The formation energy is relative to bcc Ba, fcc Sr (ferromagnetic in r²SCAN+rVV10, unlike the real metal; the moments lower that metal by about 8 meV per Sr atom), α-Ga and O₂ molecules.", "In its magnetic order, a distortion strains the crystal by up to 0.8% and shifts atoms by up to 0.01 Å, which is averaged out in the structure that is given."], "on_the_method": {"known_error": "On compounds with a large volume per atom in our tests, it missed measured formation enthalpies by 0.06 eV per atom and volumes by 1.7% on average. Its competing phases and elements may have used any of our builds. Put on one zero, their energies agreed within 0.13 meV per atom in nine of ten, but about one magnetic run in fifty ended in another state."}}, "run_times": {"relaxation_and_ground_state": ["The learned potential PET-MAD, first guess at the structure, which DFT may not use (5 atoms): 11 s on 4 vCPUs (AMD EPYC).", "r²SCAN+rVV10 single point, 9 runs: from 6 s (5 atoms, 250 k-points, light settings) to 25 s (5 atoms, 768 k-points, spin-polarised) on 4 vCPUs, summing to 2.2 min.", "r²SCAN+rVV10 single point, 5 runs (spin-polarised): from 7 s (10 atoms, 128 k-points, light settings) to 21 s (20 atoms, 64 k-points, light settings) on 16 vCPUs, summing to 67 s.", "r²SCAN+rVV10 relaxation, 4 runs (spin-polarised): from 9 s (5 atoms, 250 k-points, 5 steps) to 68 s (20 atoms, 192 k-points, 3 steps) on 16 vCPUs, summing to 2.7 min.", "r²SCAN+rVV10 single point with band energies (20 atoms, 192 k-points, bands at 110 k-points, spin-polarised): 77 s on 16 vCPUs (AMD EPYC).", "Together these used 92 vCPU-minutes."]}}